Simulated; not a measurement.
{"formula": "YRuAl", "space_group": "Pnma", "property": "optical response and colour of a metal", "method": {"name": "r²SCAN", "program": "our DFT code", "known_error": "In our tests on 21 metals, its reflectance near 633 nm missed the measured one by 4 percentage points in the median, but by 19 to 28 in copper, TiN and AuAl₂, and in an earlier test by 38 in VN."}, "notes": ["The spectrum is that of independent particles, without local fields or spin–orbit coupling. The free electrons' damping isn't calculated, but taken as 0.1 eV. The transitions between bands are smeared by 0.1 eV, and their lifetimes, which would smooth peaks and dips, are left out.", "A reflectance is a flat surface's at normal incidence, and the colour is that of its mirror reflection in daylight. They and ε are means over polarisations. The film is free-standing and has that mean ε, and the sunlight is AM1.5G. The sphere is far smaller than the wavelength, and a value for a range is a mean over photon energy. The dip is the lowest clear local minimum from 390 to 750 nm, and its place is only rough.", "The lowest plasmon is taken as the first energy at which ε₁ rises through zero with an ε₂ under 2, or under 5 if that zero is sharp. The strongest peak of energy loss can lie far higher. Over 8 eV ε₁ often grazes zero, so the plasmon can be many eV wide, and another zero could have counted. Its energy hasn't been tested against measurement."], "structure": {"cell": {"a": 6.964, "b": 4.043, "c": 8.065}, "sites": [["Y", "4c", 0.0297, 0.25, 0.1777], ["Ru", "4c", 0.2724, 0.25, 0.8717], ["Al", "4c", 0.1377, 0.25, 0.5555]], "relaxed_in": "r²SCAN", "starting_structure": "a calculated one from the Open Quantum Materials Database"}, "values": {"unscreened_plasma_energy_of_free_electrons_eV": 3.82, "least_unscreened_plasma_energy_over_polarisations_eV": 3.25, "polarisation_of_plasmon_and_onset": "along b", "lowest_plasmon_eV": 15.35, "interband_onset_eV": null, "reflectance_percent": {"450 nm": 64, "550 nm": 59, "633 nm": 58, "650 nm": 58}, "permittivity_at_633_nm": {"ε1": -1.8, "ε2": 24}, "dip_in_reflectance": {"wavelength_nm": 630, "reflectance_percent": 58}, "interband_ε2": {"0.5 eV": 50, "0.75 eV": 40, "1 eV": 42, "1.25 eV": 40, "1.5 eV": 34, "2 eV": 24, "3 eV": 12, "5 eV": 6.1}, "plasmonic_quality_−ε1/ε2_at_633_nm": 0.07, "colour_CIELAB": {"L*": 82, "a*": 0, "b*": -4, "C*": 4}, "sunlight_absorbed_by_an_opaque_piece_percent": 38, "daylight_through_a_10_nm_film_percent": 18, "width_of_hyperbolic_range_eV": 0.0, "absorption_of_a_small_sphere_in_water_um2_per_um3": {"400 to 700 nm": 13, "700 to 1350 nm": 4.1}, "mean_interband_ε2_from_800_to_2500_nm": 40}, "ground_state": {"method": "r²SCAN", "program": "our DFT code", "energy_above_hull_meV_per_atom": 9, "magnetic_order": "none"}, "notes_on_the_results": {"notes": ["The free electrons' plasma energy is 3.82 eV (3.3 along a, 4.7 along b and 3.3 along c). The plasmon is given for light polarised along b, where the crystal conducts best. That polarisation's ε₁ first rises through zero at 0.82 eV, but with an ε₂ of 38 that is too damped to count as a plasmon. The lowest zero that is sharp, or has little loss, is the plasmon at 15.35 eV.", "For light polarised along b, the ε₂ of the transitions between bands is already over 1 at 0.3 eV, the lowest energy that is looked at, so no onset is given. A clear window, in which it stays under 1 just above the plasmon, is looked for only where the plasmon lies under 5 eV.", "At 633 nm, by axis, ε is −5.6 + 23i along a, −4.6 + 29i along b and 4.7 + 20i along c. Depending on the polarisation, it reflects 61% along a, 63% along b and 50% along c, a contrast of 12 points by the unrounded values.", "The absorption of a small sphere of it in water has no strong, clear peak between 0.5 and 5 eV, but rises to 85 μm² per μm³ by 5 eV. The sphere's plasmon needs ε₁ near −3.5 and a small ε₂.", "From 1.75 eV to 2.47 eV, ε₁ is negative for one polarisation and positive for another, and that is the widest of several such stretches. But to count as hyperbolic it has to be larger in size than ε₂ in both, and no such range is 0.05 eV wide. Within that stretch it comes nearest at 1.96 eV, where ε is −5.6 + 23i along a, −4.6 + 29i along b and 4.8 + 20i along c.", "The remaining notes are on the crystal's structure and ground state.", "An estimate puts this formula's other structure higher. It rests on a stored DFT result in VASP's r²SCAN, shifted by a fit to the scale of our DFT code's r²SCAN. Only the shift depends on a structure that a learned potential relaxed."]}, "run_times": {"this_property": ["Our DFT code, r²SCAN single point with independent-particle optics (12 atoms, 270 k-points, 135-point k-mesh for the optics, 170 bands, k·p interpolation between the k-points): 2.2 min on 4 vCPUs (AMD EPYC)."]}}